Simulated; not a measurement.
{"formula": "Na2CeNpS4", "space_group": "P2/m", "property": "magnetic ordering temperature, exchange couplings and magnons", "method": {"name": "r²SCAN linear response, with a classical Monte Carlo", "program": "The DFT code and UppASD 6.0.2", "known_error": "Our tests had too few crystals with such spins to give its error."}, "notes": ["These values belong to the calculated collinear order, which may well not be the real one, and another order would have others.", "Because of the f moments of Ce and Np, none of the figures below is given as a value.", "The spins are turned slightly, with all the electrons free to relax, and the energy is mapped on E = −Σ J e·e over pairs of unit vectors, so a positive J favours parallel spins.", "The response is on a k-mesh of 64 points, with 172 empty bands and a smearing of 0.05 eV.", "The Curie–Weiss temperature is much rougher than an ordering temperature, and can have the wrong sign where couplings compete.", "The remaining notes are on the crystal's structure and ground state.", "r²SCAN leaves the 4f electron of trivalent Ce at the Fermi level, which can make an insulator a metal. A partly filled 4f shell has several states in r²SCAN, and a calculation can end in one that is up to 0.1 eV per atom above the lowest.", "A partly filled 5f shell has several states in r²SCAN, and a calculation can end in one that is up to 0.1 eV per atom above the lowest, with another gap and another ranking of the magnetic orders.", "The ground state's moments on neptunium are the spins alone, without the orbital moments that spin–orbit coupling brings. The real moments on neptunium, and their order, may be quite different, or they may vanish.", "r²SCAN puts the filled 5f levels of neptunium too high and the empty ones too low, so the real gap may be much wider than r²SCAN's.", "r²SCAN can choose the wrong magnetic order, or give one to a crystal that really has none."], "caution": "Some of these results are doubtful; see the notes after them.", "values": {"neel_temperature_K": null}, "structure": {"cell": {"a": 7.169, "b": 4.14, "c": 7.025, "beta": 109.93}, "sites": [["Na", "1a", 0, 0, 0], ["Na", "1e", 0.5, 0.5, 0], ["Ce", "1f", 0, 0.5, 0.5], ["Np", "1g", 0.5, 0, 0.5], ["S", "2m", 0.2483, 0, 0.7346], ["S", "2n", 0.2589, 0.5, 0.2677]], "relaxed_in": "r²SCAN", "starting_structure": "a calculated one from the Alexandria database"}, "ground_state": {"method": "r²SCAN", "program": "dft", "energy_above_hull_meV_per_atom": 0, "magnetic_order": "antiferromagnetic"}, "notes_on_the_results": {"notes": ["In this calculation it is an insulator. Its spins are Ce 1.01 and Np 3.95 μB, with what they induce around them. Spin–orbit coupling is left out, and the functional describes the f moments of Ce and Np badly, so what follows may be far from the truth.", "The chief couplings in meV, each with the first atom's number of such neighbours and how their spins lie: Ce–Np +2.09 (4 at 4.14 Å, half opposed), +0.03 (4 at 7.02 Å, half opposed); Ce–Ce −0.06 (2 at 4.14 Å, opposed); Np–Np +1.06 (2 at 4.14 Å, opposed), −0.26 (2 at 7.17 Å, opposed), −0.21 to −0.15 (6 at 8.28 Å, parallel).", "All of one atom's couplings add up to: Ce −0.16, Np −2.64 meV. In such a sum each counts as positive where it favours this order. The model fades them out between 7 and 14 Å, and each sum is of the faded ones, though the chief couplings are given whole. In the model, parallel spins lie 5.0 meV per spin below this order, with the structure held.", "Cooled in UppASD, the model ends in another collinear order, 5.0 meV per spin below this order. In that state the Ce–Np pairs at 4.14 Å that are opposed in this order have a mean cosine of +1.00, and the Np–Np pairs at 4.14 Å that are opposed in this order have a mean cosine of +1.00.", "In a classical Monte Carlo (UppASD) the cooled state orders at 17 K, against 33 K in mean field. That state isn't the collinear order that was calculated. Couplings from small turns may not hold so far from the calculated order, so they suggest only that turning some spins would lower it. The Curie–Weiss temperature is +18 K for these classical spins.", "In our tests this response put near neighbours' couplings up to about 4 meV too far in favour of the order that it started from. With couplings as weak as these, that can decide whether the order is stable, and raise its temperature and its magnons' energies and speeds.", "With the same couplings, quantum spins that all had one S would have mean-field and Curie–Weiss temperatures (S + 1)/S times as large as these classical ones. But the model's moments differ in size, and if the real spins do too, no such factor holds."]}, "run_times": {"this_property": ["r²SCAN single point (16 atoms, 48 k-points, spin-polarised, light settings): 2.3 min on 16 vCPUs (Intel Xeon).", "r²SCAN single point with exchange couplings (16 atoms, 4×4×4 k-mesh, spin-polarised): 13 min on 32 vCPUs (Intel Xeon).", "UppASD, classical Heisenberg Monte Carlo temperature scan with the model's ground state (4 spins and 204 couplings per cell, supercells of some thousands of spins): 19 s on 16 vCPUs (Intel Xeon).", "Together these used 7.4 vCPU-hours."]}}